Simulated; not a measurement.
{"formula": "Sr3CaZn8", "space_group": "R3m", "property": "relaxed structure and formation energy", "method": {"name": "r²SCAN", "program": "dft", "known_error": "On alloys and other crystals with few anions or none in our tests, it missed measured formation enthalpies by 0.05 eV per atom and volumes by 1.5% on average. Its competing phases and elements may have used any of our builds. Put on one zero, their energies agreed within 0.13 meV per atom in nine of ten, but about one magnetic run in fifty ended in another state."}, "notes": ["A learned potential took the relaxation's first steps, and DFT finished it. No distortion of lower symmetry was looked for, except any that an order of spins or orbitals brings, so the crystal may be unstable against one.", "The hull is built from a list of measured and predicted phases of these elements, in the same method. Most of those were relaxed by a learned potential and then loosely by DFT, which in a few left the potential's cell as it was.", "The states at the Fermi level are averaged over about 0.1 eV.", "A label such as Sr1 counts that element's sites, in the structure's order.", "The formation energy is relative to fcc Sr (ferromagnetic in r²SCAN, unlike the real metal; the moments lower that metal by about 8 meV per Sr atom), fcc Ca and hcp Zn.", "Our list of phases has no other structure of this formula, so none was compared."], "values": {"formation_energy_eV_per_atom": -0.185, "energy_above_hull_meV_per_atom": 78, "cohesive_energy_eV_per_atom": 1.79, "band_gap_eV": 0.0, "states_at_fermi_level_per_eV_per_atom": 0.6, "unenhanced_sommerfeld_coefficient_mJ_per_K2_per_mol_of_atoms": 1.41, "density_g_per_cm3": 5.28, "volume_Å3_per_atom": 21.65, "magnetic_order": "none", "dimensions_of_bonding": 3, "is_polar": true, "nearest_neighbours_Å": {"Zn–Zn": 2.78, "Ca–Zn": 3.29, "Sr–Zn": 3.29}, "neighbours": {"Sr1": "12 Zn (3 at 3.29, 6 at 3.32 and 3 at 3.34 Å), 3 Ca at 3.47 Å and 1 Sr at 3.49 Å", "Sr2": "12 Zn (3 at 3.34, 6 at 3.35 and 3 at 3.38 Å) and 4 Sr at 3.49 Å", "Sr3": "12 Zn (3 at 3.33, 6 at 3.34 and 3 at 3.39 Å), 1 Ca at 3.47 Å and 3 Sr at 3.49 Å", "Ca": "12 Zn (3 at 3.29 and 9 at 3.32 Å) and 4 Sr at 3.47 Å", "Zn1": "6 Zn (3 at 2.78 and 3 at 2.86 Å), 3 Ca at 3.32 Å and 3 Sr at 3.34 Å [icosahedron]", "Zn2": "6 Zn (3 at 2.83 and 3 at 2.90 Å) and 6 Sr (3 at 3.33 and 3 at 3.34 Å) [icosahedron]", "Zn3": "6 Zn (1 at 2.78, 3 at 2.83 and 2 at 2.85 Å), 4 Sr (1 at 3.29, 2 at 3.34 and 1 at 3.38 Å) and 2 Ca at 3.32 Å [icosahedron]", "Zn4": "6 Zn at 2.81 to 2.90 Å, 1 Ca at 3.29 Å and 5 Sr (2 at 3.32, 2 at 3.35 and 1 at 3.39 Å) [icosahedron]"}, "lowest_mixture_of_other_formulas": [{"formula": "SrZn2", "space_group": "Imma", "share_of_atoms": 0.75, "formation_energy_eV_per_atom": -0.246, "structure_is_from": "the Materials Project"}, {"formula": "CaZn2", "space_group": "Imma", "share_of_atoms": 0.25, "formation_energy_eV_per_atom": -0.318, "structure_is_from": "the Materials Project"}], "energy_above_that_mixture_meV_per_atom": 78}, "structure": {"cell": {"a": 5.682, "c": 27.869}, "sites": [["Sr", "3a", 0, 0, 0], ["Sr", "3a", 0, 0, 0.1253], ["Sr", "3a", 0, 0, 0.5011], ["Ca", "3a", 0, 0, 0.6257], ["Zn", "3a", 0, 0, 0.3114], ["Zn", "3a", 0, 0, 0.8145], ["Zn", "9b", 0.1659, 0.8341, 0.8976], ["Zn", "9b", 0.1686, 0.8314, 0.3949]], "relaxed_in": "r²SCAN", "before_relaxation": {"source": "a calculated one from the Alexandria database", "space_group": "R3m", "cell": {"a": 5.741, "c": 28.305}, "sites": [["Sr", "3a", 0, 0, 0], ["Sr", "3a", 0, 0, 0.1257], ["Sr", "3a", 0, 0, 0.5021], ["Ca", "3a", 0, 0, 0.6263], ["Zn", "3a", 0, 0, 0.3122], ["Zn", "3a", 0, 0, 0.8148], ["Zn", "9b", 0.1662, 0.8338, 0.8981], ["Zn", "9b", 0.168, 0.832, 0.3954]]}}, "notes_on_the_results": {"notes": ["No lower state came from starting with parallel spins."]}, "run_times": {"relaxation_and_ground_state": ["The learned potential PET-MAD, first guess at the structure, which DFT may not use (12 atoms): 12 s on 4 vCPUs (AMD EPYC).", "r²SCAN single point, 5 runs (12 atoms): from 11 s (108 k-points, light settings) to 57 s (392 k-points) on 4 vCPUs (Intel Xeon), summing to 2.8 min.", "r²SCAN relaxation, 2 runs (12 atoms): 12 s (196 k-points, 5 steps) and 16 s (392 k-points, 4 steps) on 16 vCPUs (AMD EPYC).", "r²SCAN single point with band energies (12 atoms, 196 k-points, bands at 98 k-points): 15 s on 16 vCPUs (AMD EPYC).", "Together these used 23 vCPU-minutes."]}}